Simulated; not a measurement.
{"formula": "K2InI3", "space_group": "Immm", "property": "refractive index and optical absorption", "method": {"name": "r²SCAN+rVV10 by independent particles, moved to HSE06's gap, without excitons, local fields, phonons or spin–orbit coupling", "program": "dft", "known_error": "In our tests on 54 crystals with direct gaps over 1.2 eV, it missed the refractive index measured below the gap by 3% on average, while Abbe numbers were about a quarter too high, and absorption near the edge was often only half the measured."}, "notes": ["If p, d or f levels of I form a band edge, spin–orbit coupling mixes them, which can shrink the spread between polarisations.", "The onsets share the error of HSE06's gap. In our tests on 31 oxides and halides of Zn, Cd, Ga, In, Ge, Sn or Sb, HSE06's gap was nearly always narrower than the measured one, by 0.55 eV on average.", "Coordinates of k are in the reciprocal axes of the conventional cell.", "The remaining notes are on the crystal's structure and ground state.", "The gap of a halide in r²SCAN+rVV10 is typically 25 to 35% too narrow, by our tests."], "caution": "Some of these results are doubtful; see the notes after them.", "values": {"refractive_index_at_long_wavelengths": 2.0, "electronic_permittivity": 4.02, "refractive_index_at_589_nm": 2.13, "refractive_index_at_589_nm_by_polarisation": {"along a": 2.07, "along b": 2.24, "along c": 2.07}, "birefringence_at_long_wavelengths": 0.092, "birefringence_at_589_nm": 0.173, "abbe_number": 9.6, "onset_of_direct_absorption_at_1_per_μm_eV": 3.28, "onset_above_band_gap_eV": 0.05, "onset_of_direct_absorption_at_10_per_μm_eV": 3.31, "direct_absorption_at_589_nm_per_μm": 0, "efficiency_of_an_ideal_solar_cell_0.5_μm_thick_by_direct_absorption_percent": 2.4}, "structure": {"cell": {"a": 4.928, "b": 6.961, "c": 14.846}, "sites": [["K", "4i", 0, 0, 0.334], ["In", "2a", 0, 0, 0], ["I", "2d", 0.5, 0, 0.5], ["I", "4j", 0.5, 0, 0.1663]], "relaxed_in": "r²SCAN+rVV10", "starting_structure": "a calculated one from the Alexandria database"}, "ground_state": {"method": "r²SCAN+rVV10", "program": "dft", "energy_above_hull_meV_per_atom": 26, "magnetic_order": "none"}, "notes_on_the_results": {"notes": ["Every transition is moved up by 0.39 eV, which makes the least direct gap 3.28 eV, as in HSE06. The band gap in HSE06 is 3.23 eV, and without phonons nothing is absorbed between the two.", "The transition across r²SCAN+rVV10's least direct gap, at the zone-boundary point k = (0, 0.5, 0.5), is allowed: its Kane energy 2|p|²/m is 2.64 eV, as a mean over polarisations (0.00 along a, 7.3 along b and 0.59 along c).", "Some polarisation reaches 1 per μm at 3.28 eV, and at 3.80 eV all of them do, a spread of 0.52 eV. By axis, it is first reached at 3.80 eV along a, 3.28 eV along b and 3.33 eV along c.", "Up to 10 eV, the mean ε₂, smoothed by 0.1 eV, has peaks of 3.8 at 3.4 eV, 5.4 at 5.1 eV, 6.1 at 5.6 eV and 4.3 at 8.3 eV.", "Spin–orbit coupling, which is left out, narrows the least direct gap by 0.10 eV, and may move the onsets by as much."]}, "run_times": {"this_property": ["HSE06 single point with band energies (6 atoms, 48 k-points, bands at 3 k-points): 11 s on 16 vCPUs (AMD EPYC).", "r²SCAN+rVV10 single point with independent-particle optics (6 atoms, 64 k-points, 32-point k-mesh for the optics, 84 bands, k·p interpolation between the k-points): 55 s on 4 vCPUs (Intel Xeon).", "r²SCAN+rVV10 single point with independent-particle optics (6 atoms, 64 k-points, 1 k-point for the optics, 17 empty bands): 34 s on 4 vCPUs (Intel Xeon).", "Together these used 8.9 vCPU-minutes."]}}